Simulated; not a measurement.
{"formula": "SrCa3Mn4O12", "space_group": "Pm", "property": "band gap", "method": {"name": "HSE06, without phonons or spin–orbit coupling", "program": "dft", "known_error": "In our tests on 44 magnetic insulators of 3d metals, HSE06 missed the measured gap, mostly an edge of absorption, by 0.7 eV on average, and was usually too wide."}, "notes": ["Whether the gap is direct is left open, since the calculated cell is nearly 2 copies of a smaller one, whose bands it folds together.", "The remaining notes are on the crystal's structure and ground state.", "r²SCAN+U can choose the wrong magnetic order, or give one to a crystal that really has none."], "caution": "The crystal's structure or ground state is in some doubt; see the notes after the results.", "values": {"band_gap_eV": 2.44, "gap_type": null, "least_direct_gap_eV": null, "sizes_of_the_largest_moments_within_atomic_spheres_μB": {"Mn": 2.56}}, "structure": {"cell": {"a": 5.294, "b": 7.486, "c": 5.294, "beta": 90.04}, "sites": [["Sr", "1a", -0.0022, 0, -0.0094], ["Ca", "1a", 0.4886, 0, 0.5021], ["Ca", "1b", 0.4973, 0.5, 0.4427], ["Ca", "1b", 0.9885, 0.5, 0.9377], ["Mn", "2c", 0.4933, 0.2526, 0.9716], ["Mn", "2c", 0.9946, 0.2525, 0.4697], ["O", "1a", 0.5389, 0, 0.9552], ["O", "1a", 0.9306, 0, 0.4747], ["O", "1b", 0.058, 0.5, 0.4736], ["O", "1b", 0.4285, 0.5, 0.9893], ["O", "2c", 0.2165, 0.2298, 0.7486], ["O", "2c", 0.2816, 0.2179, 0.258], ["O", "2c", 0.7131, 0.2864, 0.69], ["O", "2c", 0.7776, 0.2846, 0.1884]], "relaxed_in": "r²SCAN+U (U = 1.7 eV on Mn)", "starting_structure": "a calculated one from the Materials Project"}, "ground_state": {"method": "r²SCAN+U", "program": "dft", "energy_above_hull_meV_per_atom": 30, "band_gap_eV": 1.38, "magnetic_order": "antiferromagnetic"}, "notes_on_the_results": {"notes": ["The remaining notes are on the crystal's structure and ground state.", "Learned potentials relaxed some other structures of this formula and put them higher, and DFT didn't calculate them, so one may still be lower.", "In rougher runs, whose k-points may differ, another magnetic order has nearly the lowest one's energy, and a gap in r²SCAN+U that is about 0.3 eV narrower."]}, "run_times": {"this_property": ["HSE06 single point with band energies (20 atoms, 32 k-points, bands at 2 k-points, spin-polarised): 2.5 min on 16 vCPUs (AMD EPYC)."]}}